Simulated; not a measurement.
{"formula": "BaSrBiInO6", "space_group": "F-43m", "property": "effective masses", "method": {"name": "r²SCAN without spin–orbit coupling or phonons, as the bare bands' conductivity masses, averaged over each edge's carriers at 300 K", "program": "The DFT code and BoltzTraP2 26.3.1"}, "notes": ["The distance to the next band is the least at one k-point, among the states within 0.1 eV of the edge.", "The remaining notes are on the crystal's structure and ground state.", "The gap of an oxide of Zn, Cd, In or tetravalent Sn in r²SCAN is often half the real one."], "caution": "Some of these results are doubtful; see the notes after them.", "values": {"electron_mass_mₑ": 0.14, "electron_density_of_states_mass_mₑ": 0.13, "effective_density_of_conduction_states_at_300_K_per_cm3": 1.2e+18, "conduction_bottom_at": "Γ", "distance_to_the_next_conduction_band_eV": "over 5", "hole_mass_mₑ": 2.2, "hole_density_of_states_mass_mₑ": 6.6, "effective_density_of_valence_states_at_300_K_per_cm3": 4.3e+20, "valence_top_at": "Γ", "distance_to_the_next_valence_band_eV": 0.0}, "structure": {"cell": {"a": 8.398}, "sites": [["Ba", "4a", 0, 0, 0], ["Sr", "4b", 0.5, 0.5, 0.5], ["Bi", "4c", 0.25, 0.25, 0.25], ["In", "4d", 0.75, 0.75, 0.75], ["O", "24g", 0.0028, 0.25, 0.25]], "relaxed_in": "r²SCAN", "starting_structure": "a calculated one from the Materials Project"}, "ground_state": {"method": "r²SCAN", "program": "dft", "energy_above_hull_meV_per_atom": 46, "magnetic_order": "none"}, "notes_on_the_results": {"notes": ["Electrons, whose edge lies at Γ: 0.14 mₑ in all directions. Their density-of-states mass, with all bands and valleys, is 0.13 mₑ. At the edge's own wavevector, the next band lies 5.30 eV higher. Among the states within 0.1 eV of the edge, that vertical distance falls to about 5.23 eV.", "Three bands meet at the valence top, to within 5 meV.", "The gap of these bands, 0.29 eV, is well under HSE06's with spin–orbit coupling, 1.10, so a light band's mass is probably too light.", "The remaining notes are on the crystal's structure and ground state.", "Another structure of this formula, one from the Materials Project in space group P4_2/nnm, lies 33 meV per atom below the crystal."], "on_the_method": {"known_error": "These bands' gap is far from HSE06's, which our tests don't cover, and a light band's mass can then be off by a factor of two or more."}}, "run_times": {"this_property": ["r²SCAN single point with band energies, 3 runs (10 atoms, 6×6×6 k-mesh): from 12 s (bands at 20 k-points) to 27 s (bands at 112 k-points) on 4 vCPUs (AMD EPYC), summing to 53 s.", "r²SCAN single point with band energies, 3 runs (10 atoms, 6×6×6 k-mesh): from 11 s (bands at 198 k-points) to 21 s (bands at 320 k-points) on 16 vCPUs (AMD EPYC), summing to 43 s.", "BoltzTraP2, band interpolation and Boltzmann transport (10 atoms, 6 bands, 342 irreducible k-points): 16 s on 4 vCPUs (Intel Xeon).", "Together these used 16 vCPU-minutes."]}}